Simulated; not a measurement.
{"formula": "AuZr6N4", "space_group": "Cmcm", "property": "Bader charges", "method": {"name": "r²SCAN, with Bader's analysis of the density", "program": "our DFT code", "known_error": "In our tests on over 100 crystals, our DFT code's and VASP's mean charges of an element differed by 0.01 e in the median, and by about 0.3 e at most, in perchlorates, where our DFT code's match a calculation with all the electrons."}, "notes": ["Sites are numbered by element in the order of the structure's list, and are given only where an element's atoms differ by 0.05 e or more.", "A Bader charge is not an oxidation state: in a salt it's usually smaller, and in an alloy it also counts how the atoms share the space.", "Our own script averages the atoms' charges, and gives any maximum of the density on a bond between two like atoms of a non-metal or metalloid to those atoms.", "Electrons between the atoms, as in an electride, count as an atom's unless the density has a maximum there.", "The values leave out spin–orbit coupling."], "structure": {"cell": {"a": 3.331, "b": 11.124, "c": 17.317}, "sites": [["Au", "4c", 0, 0.1573, 0.25], ["Zr", "4a", 0, 0, 0], ["Zr", "4c", 0, 0.8552, 0.25], ["Zr", "8f", 0, 0.2777, 0.0785], ["Zr", "8f", 0, 0.4646, 0.6469], ["N", "8f", 0, 0.0951, 0.6204], ["N", "8f", 0, 0.3609, 0.5389]], "relaxed_in": "r²SCAN", "starting_structure": "a calculated one from the Alexandria database"}, "values": {"mean_charges_e": {"Au": -2.27, "Zr": 1.69, "N": -1.97}, "charges_of_unlike_sites_e": {"Zr1": 1.82, "Zr2": 1.22, "Zr3": 1.89, "Zr4": 1.67}, "mean_basin_volumes_Å3": {"Au": 28.1, "Zr": 13.4, "N": 13.0}}, "ground_state": {"method": "r²SCAN", "program": "our DFT code", "energy_above_hull_meV_per_atom": 32, "magnetic_order": "none"}, "run_times": {"this_property": ["Our DFT code, r²SCAN single point with Bader charges (22 atoms, 300 k-points): 37 s on 16 vCPUs (Intel Xeon)."]}}